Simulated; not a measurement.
{"formula": "Sr2CeNpAs4", "space_group": "P2/m", "property": "Bader charges", "method": {"name": "r²SCAN+rVV10, with Bader's analysis of the density", "program": "our DFT code", "known_error": "In our tests on over 100 crystals, our DFT code's and VASP's mean charges of an element differed by 0.01 e in the median, and by about 0.3 e at most, in perchlorates, where our DFT code's match a calculation with all the electrons."}, "notes": ["A Bader charge is not an oxidation state: in a salt it's usually smaller, and in an alloy it also counts how the atoms share the space.", "Our own script averages the atoms' charges, and gives any maximum of the density on a bond between two like atoms of a non-metal or metalloid to those atoms.", "The values leave out spin–orbit coupling.", "The remaining notes are on the crystal's structure and ground state.", "r²SCAN leaves the 4f electron of trivalent Ce at the Fermi level, which can make an insulator a metal. A partly filled 4f shell has several states in r²SCAN, and a calculation can end in one that is up to 0.1 eV per atom above the lowest.", "A partly filled 5f shell has several states in r²SCAN, and a calculation can end in one that is up to 0.1 eV per atom above the lowest, with another gap and another ranking of the magnetic orders.", "The ground state's moments on neptunium are the spins alone, without the orbital moments that spin–orbit coupling brings. The real moments on neptunium, and their order, may be quite different, or they may vanish.", "r²SCAN+rVV10 can choose the wrong magnetic order, or give one to a crystal that really has none."], "caution": "The crystal's structure or ground state is in some doubt; see the notes after the results.", "values": {"mean_charges_e": {"Sr": 1.43, "Ce": 1.67, "Np": 1.7, "As": -1.55}, "mean_basin_volumes_Å3": {"Sr": 19.8, "Ce": 20.7, "Np": 21.8, "As": 35.6}}, "structure": {"cell": {"a": 7.427, "b": 4.286, "c": 7.477, "beta": 109.3}, "sites": [["Sr", "1a", 0, 0, 0], ["Sr", "1e", 0.5, 0.5, 0], ["Ce", "1f", 0, 0.5, 0.5], ["Np", "1g", 0.5, 0, 0.5], ["As", "2m", 0.2423, 0, 0.7196], ["As", "2n", 0.2625, 0.5, 0.2811]], "relaxed_in": "r²SCAN+rVV10", "starting_structure": "a calculated one from the Alexandria database"}, "ground_state": {"method": "r²SCAN+rVV10", "program": "our DFT code", "energy_above_hull_meV_per_atom": 2, "magnetic_order": "antiferromagnetic"}, "notes_on_the_results": {"notes": ["The remaining notes are on the crystal's structure and ground state.", "At its size, the gap in r²SCAN+rVV10 is typically 20 to 40% too narrow, by our tests, and can be under half the real one.", "Its Ce comes out tetravalent, with no moment, which is doubtful in a compound without N, O, F or Cl: in our tests Ce was trivalent in all 30 such compounds that had a gap and a measured structure, though most of their formulas ask for that. So the real crystal, if it exists, may have moments on Ce, and then a narrower gap or none, whatever the method's usual error."]}, "run_times": {"this_property": ["Our DFT code, r²SCAN+rVV10 single point with Bader charges (16 atoms, 100 k-points, spin-polarised): 2.7 min on 16 vCPUs (Intel Xeon)."]}}